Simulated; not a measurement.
{"formula": "GdRu2SiP", "space_group": "I4mm", "property": "magnetic ground state among collinear orders", "method": {"name": "r²SCAN", "program": "dft", "known_error": "On compounds whose moments are Gd's in our tests, it told rightly whether a magnet has a net moment or is an antiferromagnet in 74 of 88, and gave a net moment to 14 of the 68 antiferromagnets. Its competing phases and elements may have used any of our builds. Put on one zero, their energies agreed within 0.13 meV per atom in nine of ten, but about one magnetic run in fifty ended in another state."}, "notes": ["The moments are spins alone, and a site's is that within a sphere whose radius is about 0.4 of its atom's shortest bond.", "r²SCAN can choose the wrong magnetic order in a metal."], "caution": "Some of these results are doubtful; see the notes after them.", "values": {"magnetic_order": "antiferromagnetic", "kind_of_order_is_decided_in_this_method": true, "net_moment_μB_per_formula_unit": 0.0, "site_moments_μB": {"Gd": [7.07, -7.07]}, "list_of_orders": [{"order": "the ground state's order (spins opposed in half of the Gd–Gd pairs at 4.10 Å and half at 5.61 Å)", "energy_meV_per_magnetic_atom": -5.0}, {"order": "spins opposed in all of the Gd–Gd pairs at 4.10 Å and half at 5.61 Å", "energy_meV_per_magnetic_atom": -3.3}, {"order": "spins opposed in none of the Gd–Gd pairs at 4.10 Å and all at 5.61 Å", "energy_meV_per_magnetic_atom": -0.5}, {"order": "parallel spins", "energy_meV_per_magnetic_atom": 0}]}, "structure": {"cell": {"a": 4.104, "c": 9.613}, "sites": [["Gd", "2a", 0, 0, 0], ["Ru", "4b", 0, 0.5, 0.2457], ["Si", "2a", 0, 0, 0.3695], ["P", "2a", 0, 0, 0.6296]], "relaxed_in": "r²SCAN", "starting_structure": "a calculated one from the Open Quantum Materials Database"}, "ground_state": {"method": "r²SCAN", "program": "dft", "energy_above_hull_meV_per_atom": 0}, "notes_on_the_results": {"notes": ["By their coarse meshes of k-points, the list's energies can be several meV off.", "Spins are opposed in half of the Gd–Gd pairs at 4.10 Å and in half at 5.61 Å. The spins form alternating (101) layers, 3.8 Å apart.", "This is the lowest state found from four collinear starts. The list's distances and energies, per Gd, are from rougher runs with fewer k-points, on the structure relaxed from parallel spins. With the full k-points, and relaxed only where that promised a gain, this state lies 5.3 meV per Gd below parallel spins. Relaxing this order promised next to no gain, so its structure is the one to which the parallel start relaxed."]}}